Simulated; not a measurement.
{"formula": "ErNi4Au", "space_group": "F-43m", "property": "orbital make-up of the electronic states", "method": {"name": "r²SCAN, with Löwdin's projections of the states", "program": "our DFT code", "known_error": "In our tests on 61 crystals, our DFT code and VASP agreed within 0.05 eV on a centre and 1 point on a share nine times in ten, but another choice of orbitals often changes a share by 10 to 60% of itself, and typically moves a centre by 0.1 eV, or by 0.3 for an early metal's d and 0.7 for a metal's p."}, "notes": ["Our DFT code projects the states on free atoms' orbitals, made orthogonal by Löwdin's method, and our own script averages over energy, so counts and shares are approximate.", "A shell's centre is the mean energy of the middle 80% of its filled states, over all its element's atoms, and its marks are the means around their 10% and 90% points. Its count includes its share of the bonds, so a formally empty shell has one too.", "Energies are from the Fermi level, and states are counted down to −12 eV, or −17 for Er 5d. A shell may have gaps between its marks, so its centre is a mean and needn't be a level. Weight in a distant band can pull a mark far out, and the centre too.", "Densities of states are of both spins, and are converged to about 5%, except beside narrow peaks and in dips. Those at the Fermi level are averaged over about 0.1 eV, so beside a steep edge they take in its tail.", "The rest of the states lies in shells that aren't named, such as most elements' outer s, or in no orbital, as between the atoms. Most metals' empty p shells aren't projected on, so their neighbours' counts and shares take in part of that weight.", "The d shell of Er is wide enough to take in part of the neighbours' states, so its weight in the filled states and at the Fermi level can be too high.", "These states are calculated without spin–orbit coupling, which would split Au 5d.", "The remaining notes are on the crystal's structure and ground state.", "Er is calculated as trivalent, with its 4f electrons held in the core, so their moment and levels are left out. Its PAW file is pslibrary's, regenerated with an added f projector that was set by agreement with VASP.", "The ground state's values with spin–orbit coupling are our DFT code's without it, plus the changes that VASP finds in r²SCAN, since our DFT code can't add it with our PAW files that hold 4f electrons in the core."], "caution": "The crystal's structure or ground state is in some doubt; see the notes after the results.", "structure": {"cell": {"a": 6.881}, "sites": [["Er", "4a", 0, 0, 0], ["Ni", "16e", 0.6242, 0.6242, 0.6242], ["Au", "4c", 0.25, 0.25, 0.25]], "relaxed_in": "r²SCAN", "starting_structure": "a calculated one from the Materials Project"}, "values": {"filled_shells": {"Er 5d": {"electrons_per_atom": 2.5, "centre_eV": -2.81, "lower_mark_eV": -5.6, "upper_mark_eV": -0.5}, "Ni 3d": {"electrons_per_atom": 8.9, "centre_eV": -1.62, "lower_mark_eV": -3.3, "upper_mark_eV": -0.4}, "Au 5d": {"electrons_per_atom": 9.6, "centre_eV": -4.73, "lower_mark_eV": -5.5, "upper_mark_eV": -2.2}}, "states_at_the_fermi_level_per_eV_per_atom": 0.84, "mean_states_per_eV_per_atom_in_ranges_from_the_fermi_level": {"−1.5 to 0 eV": 2.16, "−0.3 to 0 eV": 1.31, "0 to 0.3 eV": 0.49, "0 to 1.5 eV": 0.46}, "shares_at_the_fermi_level_percent": {"Ni 3d": 79, "Er 5d": 9, "Au 5d": 2, "the rest": 11}, "states_at_the_fermi_level_per_eV_per_atom_of_its_element": {"Er 5d": 0.46, "Ni 3d": 0.99, "Au 5d": 0.087}}, "ground_state": {"method": "r²SCAN", "program": "our DFT code", "energy_above_hull_meV_per_atom": 12, "magnetic_order_without_4f_moments": "ferromagnetic"}, "notes_on_the_results": {"notes": ["Within 1.5 eV of the Fermi level the density of states, per eV and atom and averaged over about 0.1 eV, is highest (3.61) at −0.90 eV. It stays above half of that from −1.38 to −0.28 eV. Within 1.5 eV of the Fermi level it is lowest (0.41) at +0.40 eV.", "The remaining notes are on the crystal's structure and ground state.", "DFT often gives a metal weak moments, outside its 4f shells, that the real one lacks, so this one's may not be real."]}, "run_times": {"this_property": ["Our DFT code, r²SCAN single point with density of states (6 atoms, 9×9×9 k-mesh, 17×17×17 k-mesh for the density of states, spin-polarised): 65 s on 4 vCPUs (AMD EPYC)."]}}